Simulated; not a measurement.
{"formula": "NiCoMnSe3", "space_group": "P2_1/m", "property": "phonon spectrum", "method": {"name": "harmonic phonons by finite displacements in r²SCAN+rVV10", "program": "The DFT code for the forces and phonopy 4.13 for the interpolation, with our own scripts for the force constants and sums"}, "notes": ["The force constants are from frozen waves at 8 distinct wavevectors, on a superlattice that is at least 7 Å across.", "The electrons are smeared by 0.15 eV, which weakens any anomaly that comes from the Fermi surface.", "The zone's boundary is listed only where a wave doubles the cell.", "The k-points can move a metal's low modes far: in our tests a denser mesh raised one by half in one metal, and made a large imaginary one real in another.", "The dispersion's lines are in the reciprocal axes of the conventional cell, and run from Γ up to the wave that doubles the primitive cell. A point with * is interpolated, which is least sure for the lowest branches, and can make a real mode imaginary. On a superlattice under 10 Å across, a low mode with * can be off by half or more, as one was in our test of HfVGe.", "r²SCAN can invent an imaginary mode in a magnetic metal: in our test it gave a stable ferromagnet (hcp Co) a large one, in two programs.", "A negative frequency is an imaginary one.", "Wavevectors q are in the reciprocal axes of the conventional cell.", "The remaining notes are on the crystal's structure and ground state.", "Without a U, r²SCAN+rVV10 can turn an insulating sulfide or selenide with moments into a metal, as r²SCAN did GaV₄S₈ in our tests, though most such metals had no gap in HSE06 either.", "r²SCAN+rVV10 can give a metal moments that are too large, or that the real one lacks, and can choose the wrong order."], "caution": "Some of these results are doubtful; see the notes after them.", "structure": {"cell": {"a": 6.816, "b": 3.59, "c": 9.54, "beta": 102.09}, "sites": [["Ni", "2e", 0.0511, 0.25, 0.4222], ["Co", "2e", 0.596, 0.25, 0.0841], ["Mn", "2e", 0.2249, 0.25, 0.7018], ["Se", "2e", 0.5762, 0.25, 0.8335], ["Se", "2e", 0.7292, 0.25, 0.4985], ["Se", "2e", 0.941, 0.25, 0.1723]], "relaxed_in": "r²SCAN+rVV10", "starting_structure": "a calculated one from the Open Quantum Materials Database"}, "values": {"has_imaginary_modes": null, "most_imaginary_frequency_cm-1": null, "most_imaginary_at": null, "highest_frequency_cm-1": null, "optical_frequencies_at_gamma_cm-1": null, "frequencies_at_zone_boundary_cm-1": null, "dispersion_cm-1": null, "density_of_states": null, "mean_frequency_cm-1": null, "zero_point_energy_meV_per_atom": null, "vibrational_entropy_J_per_K_mol_atoms": null, "isochoric_heat_capacity_J_per_K_mol_atoms": null}, "ground_state": {"method": "r²SCAN+rVV10", "program": "dft", "energy_above_hull_meV_per_atom": 109, "magnetic_order": "antiferromagnetic"}, "notes_on_the_results": {"notes": ["Harmonic force constants are symmetric, but those from this crystal's frozen waves depart from that by up to 1.9 eV/Å², where under 0.01 is usual. So the waves' forces are unsound, perhaps because the electrons didn't keep one state as the atoms moved, and they don't show whether the crystal would distort. None of the spectrum's numbers counts as a value.", "The imaginary modes weren't calculated again with more k-points, although too few can make one where the bands are steep.", "There are imaginary modes at 2 of the 8 wavevectors that were calculated. The lowest calculated mode is 316i cm⁻¹ at q = (1/2, 0, 0). It has 50% of its kinetic energy on Se, 37% on Co and 12% on Ni. Co moves furthest.", "The sums over the modes don't count as values, since they need every mode to be real. With every imaginary mode, which is 2.4% of all, taken as a real one of the same size, the sums over the zone give a mean frequency of 165 cm⁻¹, a zero-point energy of 30.6 meV per atom, and at 298 K an entropy of 34.4 and a heat capacity of 23.5 J/(K·mol of atoms).", "The forces are those of its calculated antiferromagnetic order at 0 K."], "on_the_method": {"known_error": "This calculation's forces are unsound, so the errors that the method had in our tests don't apply to it."}}, "run_times": {"this_property": ["r²SCAN+rVV10 single point, 97 runs (spin-polarised): from 54 s (24 atoms, 144 k-points) to 45 min (48 atoms, 72 k-points) on 16 vCPUs, summing to 22 h.", "phonopy, phonon spectrum and thermal properties from given force constants (12 atoms): 2 s on 4 vCPUs (AMD EPYC).", "phonopy, phonon density of states from given force constants (12 atoms): 1 s on 4 vCPUs (AMD EPYC).", "phonopy, phonon dispersion from given force constants (12 atoms): 2 s on 4 vCPUs (AMD EPYC).", "Together these used 352 vCPU-hours."]}}